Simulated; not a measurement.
{"formula": "MgCoGe2", "space_group": "Cmcm", "property": "relaxed structure and formation energy", "method": {"name": "r²SCAN", "program": "dft", "known_error": "On alloys and other crystals with few anions or none in our tests, it missed measured formation enthalpies by 0.05 eV per atom and volumes by 1.5% on average. Its competing phases and elements may have used any of our builds. Put on one zero, their energies agreed within 0.13 meV per atom in nine of ten, but about one magnetic run in fifty ended in another state."}, "notes": ["A learned potential took the relaxation's first steps, and DFT finished it. No distortion of lower symmetry was looked for, except any that an order of spins or orbitals brings, so the crystal may be unstable against one.", "The hull is built from a list of measured and predicted phases of these elements, in the same method. Most of those were relaxed by a learned potential and then loosely by DFT, which in a few left the potential's cell as it was.", "In our tests the cohesive energies of 22 transition metals missed by 0.4 eV per atom on average, and a compound carries its elements' errors in proportion.", "The states at the Fermi level are averaged over about 0.1 eV.", "The formation energy is relative to hcp Mg, ferromagnetic fcc Co (lower in r²SCAN than its usual form) and diamond Ge.", "Our list of phases has no other structure of this formula, so none was compared.", "r²SCAN puts the magnetic metals Cr, Fe and Co too low in energy beside many of their compounds, so one that has been made can seem unstable, most of all where that element is among its competing phases. In our tests, the formation energies of CoSb, Co₂P, Zr₂Co, HfCo₂, FeGe, FeSi and Cr₃Si lay about 0.1 to 0.2 eV per atom above measured ones, but those of Pt's alloys with Cr or Fe (CrPt₃, FePt, FePt₃ and Fe₃Pt) lay about as far below."], "values": {"formation_energy_eV_per_atom": -0.121, "energy_above_hull_meV_per_atom": 63, "cohesive_energy_eV_per_atom": 3.67, "band_gap_eV": 0.0, "states_at_fermi_level_per_eV_per_atom": 0.33, "unenhanced_sommerfeld_coefficient_mJ_per_K2_per_mol_of_atoms": 0.79, "density_g_per_cm3": 6.3, "volume_Å3_per_atom": 15.05, "magnetic_order": "none", "dimensions_of_bonding": 3, "is_polar": false, "nearest_neighbours_Å": {"Co–Ge": 2.43, "Mg–Co": 2.58}, "neighbours": {"Mg": "3 Co (1 at 2.58 and 2 at 2.72 Å) and 10 Ge (4 at 2.90, 4 at 3.04 and 2 at 3.05 Å)", "Co": "6 Ge (4 at 2.43 and 2 at 2.46 Å) and 3 Mg (1 at 2.58 and 2 at 2.72 Å)", "Ge": "3 Co (2 at 2.43 and 1 at 2.46 Å), 4 Ge (2 at 2.70, 1 at 2.79 and 1 at 2.95 Å) and 5 Mg (2 at 2.90, 2 at 3.04 and 1 at 3.05 Å)"}, "shortest_distances_of_other_pairs_Å": {"Mg–Mg": 3.64, "Co–Co": 3.64}, "lowest_mixture_of_other_formulas": [{"formula": "CoGe", "space_group": "Pnma", "share_of_atoms": 0.5, "formation_energy_eV_per_atom": -0.104, "structure_is_by_analogy": true}, {"formula": "Mg2Ge", "space_group": "Fm-3m", "share_of_atoms": 0.375, "formation_energy_eV_per_atom": -0.351, "structure_is_from": "the Materials Project"}, {"formula": "Ge", "share_of_atoms": 0.125}], "energy_above_that_mixture_meV_per_atom": 63}, "structure": {"cell": {"a": 3.641, "b": 9.208, "c": 7.182}, "sites": [["Mg", "4c", 0, 0.0626, 0.25], ["Co", "4c", 0, 0.7827, 0.25], ["Ge", "8f", 0, 0.3528, 0.0446]], "relaxed_in": "r²SCAN", "before_relaxation": {"source": "a calculated one from the Alexandria database", "space_group": "Cmcm", "cell": {"a": 3.727, "b": 9.27, "c": 7.202}, "sites": [["Mg", "4c", 0, 0.0638, 0.25], ["Co", "4c", 0, 0.7833, 0.25], ["Ge", "8f", 0, 0.3529, 0.0466]]}}, "notes_on_the_results": {"notes": ["The relaxed crystal is itself among the listed phases, one from Alexandria.", "No lower state came from starting with parallel or opposed spins."]}, "run_times": {"relaxation_and_ground_state": ["The learned potential PET-OMat, first guess at the structure, which DFT may not use (8 atoms): 8 s on 4 vCPUs (AMD EPYC).", "r²SCAN single point, 9 runs (8 atoms): from 6 s (324 k-points, light settings) to 23 s (288 k-points, spin-polarised, light settings) on 4 vCPUs (AMD EPYC), summing to 2.0 min.", "r²SCAN single point, 4 runs (16 atoms, spin-polarised, light settings): from 8 s (160 k-points) to 15 s (162 k-points) on 16 vCPUs (AMD EPYC), summing to 44 s.", "r²SCAN relaxation, 2 runs (8 atoms): 10 s (384 k-points, 6 steps) and 12 s (800 k-points, 4 steps) on 16 vCPUs (AMD EPYC).", "r²SCAN single point with band energies (8 atoms, 432 k-points, bands at 295 k-points): 8 s on 16 vCPUs (AMD EPYC).", "Together these used 28 vCPU-minutes."]}}